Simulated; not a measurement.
{"formula": "CeIr2P2", "space_group": "P4/nmm", "property": "altermagnetism and spin splitting", "method": {"name": "r²SCAN", "program": "dft", "known_error": "Its classing of a given order agreed with a second analysis for all 137 antiferromagnets in our tests, so it is as sure as the calculated order and structure."}, "notes": ["The values leave out spin–orbit coupling.", "The remaining notes are on the crystal's structure and ground state.", "r²SCAN leaves the 4f electron of trivalent Ce at the Fermi level, which can make an insulator a metal. A partly filled 4f shell has several states in r²SCAN, and a calculation can end in one that is up to 0.1 eV per atom above the lowest.", "r²SCAN can give a metal moments that are too large, or that the real one lacks, and can choose the wrong order."], "structure": {"origin_choice": 2, "cell": {"a": 4.164, "c": 9.533}, "sites": [["Ce", "2c", 0.25, 0.25, 0.258], ["Ir", "2a", 0.75, 0.25, 0], ["Ir", "2c", 0.25, 0.25, 0.6126], ["P", "2b", 0.75, 0.25, 0.5], ["P", "2c", 0.25, 0.25, 0.8601]], "relaxed_in": "r²SCAN", "starting_structure": "a calculated one from the Materials Project"}, "values": {"is_altermagnet": false, "largest_spin_moment_within_a_sphere_μB": 0.69}, "ground_state": {"method": "r²SCAN", "program": "dft", "energy_above_hull_meV_per_atom": 12, "magnetic_order": "antiferromagnetic"}, "notes_on_the_results": {"notes": ["In the calculated order, spins are opposed in all of the Ce–Ce pairs at 4.16 Å and in half at 5.47 Å. The real crystal's pattern can be another.", "It isn't an altermagnet, since a translation takes one spin's atoms to the other's, which makes the two spins' bands the same at every k-point. None of the orders that were searched is one."]}}